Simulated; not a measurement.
{"material": "amorphous Al₆₇La₃₃ oxynitride with 38% N", "nominal_atomic_percent": {"Al": 29.64, "La": 14.6, "N": 21.19, "O": 34.57}, "how_its_cells_were_made": "The learned potential PET-MAD-S 1.6 cooled 6 melts of about 100 atoms (starting temperature 3600 to 4300 K) at 78 to 95 K/ps, with its pressure corrected to DFT's, to 45% of their starting temperature, and then to 300 K in a few ps. VASP, in r²SCAN+rVV10 without spin, then relaxed each glass's atoms and volume at 0 K. Springs kept the hot anions from pairing. So fast a quench leaves more disorder than a real glass has, and the composition may really crystallise or unmix.", "cell": "Number 6 of 6. One cell's values scatter about the glass's.", "atoms_in_the_cell": {"Al": 29, "La": 14, "N": 21, "O": 33}, "structure": {"method": "A learned potential's quench, last relaxed in r²SCAN+rVV10 by our DFT code.", "cubic_cell_side_angstrom": 10.927, "positions_angstrom": {"Al": [[8.7, 3.7, 2.43], [7.71, 7.86, 7.92], [4.16, 0.99, 6.55], [6.32, 9.23, 2.09], [10.25, 8.74, 6.7], [10.37, 1.11, 6.44], [4.08, 10.06, 4.16], [4.17, 3.66, 9.57], [10.87, 9.18, 1.22], [5.35, 9.62, 10.71], [4.05, 0.76, 2.04], [2.24, 4.98, 4.0], [9.75, 10.71, 4.28], [1.67, 9.77, 3.19], [0.58, 6.01, 6.11], [3.4, 0.93, 9.47], [7.87, 10.7, 7.25], [10.83, 5.62, 1.46], [10.76, 3.5, 4.66], [1.87, 3.46, 10.81], [6.33, 2.32, 7.75], [2.15, 9.06, 8.4], [0.33, 0.46, 9.65], [2.6, 9.78, 10.86], [1.93, 1.55, 4.64], [8.55, 10.07, 10.17], [4.93, 9.62, 7.42], [2.34, 7.89, 5.58], [3.69, 3.68, 1.77]], "La": [[0.02, 6.89, 9.5], [6.49, 1.34, 4.29], [2.58, 3.68, 7.04], [4.79, 6.39, 6.48], [4.4, 6.68, 9.84], [6.57, 1.47, 0.52], [8.03, 7.32, 0.47], [7.03, 4.59, 9.8], [6.09, 5.3, 2.89], [2.88, 7.18, 1.9], [8.16, 4.87, 6.07], [9.65, 7.37, 3.64], [10.15, 3.41, 8.86], [0.24, 1.37, 1.81]], "N": [[3.53, 4.62, 0.14], [2.67, 2.63, 9.28], [4.88, 10.53, 5.69], [5.72, 2.6, 9.51], [1.98, 10.64, 9.37], [9.45, 10.35, 6.17], [10.21, 10.43, 10.92], [2.66, 0.44, 3.37], [3.32, 8.45, 7.11], [4.25, 4.98, 8.22], [4.99, 2.39, 2.11], [4.09, 0.07, 0.17], [10.45, 7.39, 1.0], [10.67, 9.57, 3.15], [1.75, 9.4, 1.42], [2.88, 8.61, 3.99], [5.34, 10.53, 2.87], [7.09, 9.84, 0.43], [2.36, 5.98, 5.6], [1.64, 3.36, 4.61], [3.78, 5.12, 3.03]], "O": [[0.45, 7.8, 5.62], [4.95, 8.35, 1.05], [8.07, 0.26, 8.93], [0.21, 0.91, 4.79], [9.15, 5.41, 2.13], [2.42, 8.08, 10.0], [7.6, 3.7, 3.82], [8.65, 8.43, 9.33], [0.58, 4.77, 0.04], [2.48, 1.35, 6.29], [6.54, 6.02, 5.05], [7.44, 7.98, 2.71], [4.96, 2.58, 6.54], [10.21, 3.09, 3.02], [9.98, 2.84, 6.14], [0.45, 8.7, 8.04], [9.15, 5.46, 9.63], [8.49, 0.64, 3.48], [9.03, 7.44, 6.78], [10.73, 1.18, 8.12], [0.34, 2.09, 10.54], [7.17, 1.21, 6.62], [6.26, 5.92, 0.58], [1.03, 5.83, 2.84], [10.3, 5.26, 5.02], [6.81, 9.24, 7.23], [6.66, 6.5, 8.18], [2.15, 2.72, 1.5], [0.43, 5.21, 7.68], [4.47, 0.35, 8.16], [8.14, 3.14, 0.87], [5.1, 8.9, 9.16], [7.74, 3.5, 7.83]]}}, "density": {"method": "The volume that VASP's r²SCAN+rVV10 gave after the learned potential's quench.", "known_error": "It was 4% from the measured density (root mean square) in 45 oxide glasses and dense films.", "g_per_cm3": 4.52}, "thermal_conductivity": {"method": "Calculated by the harmonic theory of Allen and Feldman, in r²SCAN+rVV10 without spin, by our plane-wave PAW DFT code. That relaxed the cell's atoms again at its volume, to 0.003 eV/Å, and found its force constants by perturbation theory, at 500 eV and Γ. They were interpolated to 4×4×4 wavevectors, with the long-ranged forces of the Born charges. A mode's diffusivity sums its couplings to the others by the heat flux, and we gave that sum's delta function a Gaussian's standard deviation of 1.3 meV, which is four spacings of the lower half of the modes. The modes have Bose–Einstein statistics, and the structure is frozen at every temperature. Anharmonicity, the long free paths of sound waves, any electrons' heat and a film's interfaces are left out.", "known_error": "It usually reads low, and it failed its check on films. For about 55 bulk oxide glasses at room temperature, it gave a median 0.8 of the measured value, and 0.65 to 1.1 for eight in ten. About a quarter of those were measured as diffusivities, which we multiplied by our own heat capacities. For 19 oxide and nitride films the median was 0.8 too, but that range was 0.5 to 1.6, and it predicted the changes between one laboratory's films no better than assuming none. In–Zn and In–Ga–Zn oxides read 0.45 to 0.75, and no oxide of Hf or Zr could be checked. Other temperatures are nearly unchecked, and the cold values can be much lower still, as Si₃N₄'s was at 100 K.", "at_300_k_w_per_m_k": 0.838, "along_x_y_and_z_at_300_k_w_per_m_k": [0.814, 0.799, 0.9], "by_temperature_w_per_m_k": {"100 K": 0.352, "150 K": 0.528, "200 K": 0.664, "250 K": 0.765, "300 K": 0.838, "400 K": 0.931, "500 K": 0.983, "600 K": 1.02}}, "dielectric_response": {"method": "Perturbation theory in r²SCAN+rVV10 by our DFT code, on a shifted 2×2×2 mesh, with the ions' part from the harmonic modes at Γ. One soft mode can dominate that part in a cell.", "known_error": "These weren't themselves checked against measurements. In 356 oxide cells both constants were a median 2% above those of a method in VASP, whose static constant erred by about 25% against measured oxides. That one was 1.6 to 1.8 times too high for five of nine films with much La or Zr, and only 0.4 to 0.6 of the four highest measured constants, those of Nb₂O₅, SrTa₂O₆, LaLuO₃ and a bismuth borate.", "electronic_dielectric_constant": 4.16, "static_dielectric_constant": 17.1, "mean_born_charges_e": {"Al": 2.59, "La": 3.97, "N": -2.61, "O": -2.3}}, "run_times": ["r²SCAN+rVV10 relaxation, perturbation theory with a field and Allen–Feldman sums in our DFT code (97 atoms): 416 s on 16 vCPUs (AMD EPYC)."]}